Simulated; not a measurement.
{"formula": "NaTiSi2O6", "space_group": "P-1", "property": "altermagnetism and spin splitting", "method": {"name": "r²SCAN+U (U = 1.4 eV on Ti)", "program": "dft", "known_error": "Its classing of a given order agreed with a second analysis for all 137 antiferromagnets in our tests, so it is as sure as the calculated order and structure."}, "notes": ["In the calculated order, spins are opposed in all of the Ti–Ti pairs at 3.14 Å and in none at 3.22 Å. The real crystal's pattern can be another.", "The remaining notes are on the crystal's structure and ground state.", "r²SCAN+U can choose the wrong magnetic order, or give one to a crystal that really has none.", "A U can give moments to a compound with one d electron that really has none, as it does the metal SrVO₃, and VO₂, whose ions really pair.", "With a U, an order of the d orbitals can distort a crystal far more than it really does."], "values": {"is_altermagnet": false, "largest_spin_moment_within_a_sphere_μB": 0.69}, "structure": {"cell": {"a": 5.322, "b": 6.534, "c": 6.663, "alpha": 84.91, "beta": 77.48, "gamma": 77.77}, "sites": [["Na", "2i", 0.243, 0.1974, 0.2981], ["Ti", "2i", 0.255, 0.599, 0.9033], ["Si", "2i", 0.2419, 0.1219, 0.7941], ["Si", "2i", 0.2569, 0.7004, 0.3839], ["O", "2i", 0.0161, 0.1408, 0.657], ["O", "2i", 0.1505, 0.3048, 0.9605], ["O", "2i", 0.1909, 0.6086, 0.6141], ["O", "2i", 0.3022, 0.8866, 0.8898], ["O", "2i", 0.3546, 0.5355, 0.2002], ["O", "2i", 0.481, 0.8455, 0.3598]], "relaxed_in": "r²SCAN+U (U = 1.4 eV on Ti)", "starting_structure": "a measured one from the Crystallography Open Database"}, "ground_state": {"method": "r²SCAN+U", "program": "dft", "energy_above_hull_meV_per_atom": 0, "magnetic_order": "antiferromagnetic"}, "notes_on_the_results": {"notes": ["It isn't an altermagnet, since a translation takes one spin's atoms to the other's, which makes the two spins' bands the same at every k-point. None of the orders that were searched is one.", "The remaining notes are on the crystal's structure and ground state.", "The crystal's relaxation began in space group C2/c with 20 atoms in the primitive cell, and didn't keep that symmetry."]}}